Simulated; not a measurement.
{"series": "infrared bands: on 4H-SiC(0001), with one OH on each top Si atom: HfL₄ binds at O–H and loses L as HL", "what_changes": "the ligand L", "about": "These values are gathered from the members' own records, and the series may have further members that aren't given here. A pair of members is compared in the methods that have both. The methods disagree on it if two put it in opposite orders, each by more than any stated margin, and it's otherwise too close to tell if one is within that margin. Signs are counted likewise. A percentage is null where the mean size is within the margin. Agreement between methods doesn't show that they're right.", "quantities": [{"quantity": "the harmonic wavenumber of the mean O–H stretch of weakly hydrogen-bonded OH on A, after the step, in cm⁻¹", "methods_and_checks": ["Plane-wave PAW DFT on slabs in VASP 6.6.1, with each method's force constants at its own minimum, for the atoms around the named group alone. In the quantity's name, M stands for an added group's central atom, A for one of the face's own atoms other than C, N, O or a chalcogen, and Hal for a halogen. A mean is over r²SCAN+rVV10's modes of that motion, by our code's assignment, whatever their phase or intensity, so neither it nor a highest mode need be where a member's band peaks. The other methods' modes are matched to those. Anharmonicity, which these values lack, lowers a stretch of H by about 4%, or more if it's hydrogen-bonded. Against 31 measured bands of groups on semiconductors, r²SCAN+rVV10's wavenumbers (with anharmonicity for stretches of H, and otherwise harmonic) are a median 0.6% off, or 12 cm⁻¹, with 12 too high. 30 are within 6%, and the worst is 7% off. Of 23 differences of 20 cm⁻¹ or more between like bands, 23 have the right sign, and their median error is 30%. That passed our marks, which were a median of 2.5%, nine in ten within 6%, four signs in five, and differences to 50%."], "members": [{"member": "Cl", "note": "Here it's the mean O–H stretch of weakly hydrogen-bonded OH on Si.", "r²SCAN+rVV10": 3700.0, "rev-vdW-DF2": 3562.0, "PBEsol": 3549.0}, {"member": "NMe₂", "note": "Here it's the mean O–H stretch of weakly hydrogen-bonded OH on Si.", "r²SCAN+rVV10": 3702.0, "rev-vdW-DF2": 3574.0}], "agreement": {"margin": 10.0, "all methods": {"on_each_member's_sign": {"agree": 2, "disagree": 0}, "on_each_pair's_order": {"agree": 0, "disagree": 0, "too_close_to_tell": 1}}, "rev-vdW-DF2 against r²SCAN+rVV10": {"on_each_member's_sign": {"agree": 2, "disagree": 0}, "on_each_pair's_order": {"agree": 0, "disagree": 0, "too_close_to_tell": 1}, "mean_difference": -133.0, "mean_absolute_difference_as_percent_of_the_mean_size": 3.6, "mean_absolute_difference_in_changes_between_members_as_percent_of_their_mean_size": null}}}, {"quantity": "the harmonic wavenumber of the mean O–H stretch of hydrogen-bonded OH on A and M, after the step, in cm⁻¹", "methods_and_checks": ["Plane-wave PAW DFT on slabs in VASP 6.6.1, with each method's force constants at its own minimum, for the atoms around the named group alone. In the quantity's name, M stands for an added group's central atom, A for one of the face's own atoms other than C, N, O or a chalcogen, and Hal for a halogen. A mean is over r²SCAN+rVV10's modes of that motion, by our code's assignment, whatever their phase or intensity, so neither it nor a highest mode need be where a member's band peaks. The other methods' modes are matched to those. Anharmonicity, which these values lack, lowers a stretch of H by about 4%, or more if it's hydrogen-bonded. Against 31 measured bands of groups on semiconductors, r²SCAN+rVV10's wavenumbers (with anharmonicity for stretches of H, and otherwise harmonic) are a median 0.6% off, or 12 cm⁻¹, with 12 too high. 30 are within 6%, and the worst is 7% off. Of 23 differences of 20 cm⁻¹ or more between like bands, 23 have the right sign, and their median error is 30%. That passed our marks, which were a median of 2.5%, nine in ten within 6%, four signs in five, and differences to 50%."], "members": [{"member": "Cl", "note": "Here it's the mean O–H stretch of hydrogen-bonded OH on Hf and Si.", "r²SCAN+rVV10": 3510.0, "rev-vdW-DF2": 3363.0, "PBEsol": 3275.0}, {"member": "NMe₂", "note": "Here it's the mean O–H stretch of hydrogen-bonded OH on Hf and Si.", "r²SCAN+rVV10": 3499.0, "rev-vdW-DF2": 3314.0}], "agreement": {"margin": 10.0, "all methods": {"on_each_member's_sign": {"agree": 2, "disagree": 0}, "on_each_pair's_order": {"agree": 1, "disagree": 0}}, "rev-vdW-DF2 against r²SCAN+rVV10": {"on_each_member's_sign": {"agree": 2, "disagree": 0}, "on_each_pair's_order": {"agree": 1, "disagree": 0}, "mean_difference": -166.0, "mean_absolute_difference_as_percent_of_the_mean_size": 4.7, "mean_absolute_difference_in_changes_between_members_as_percent_of_their_mean_size": 345.5}}}, {"quantity": "the harmonic wavenumber of the highest heavy-atom stretch of O on A and M, after the step, in cm⁻¹", "methods_and_checks": ["Plane-wave PAW DFT on slabs in VASP 6.6.1, with each method's force constants at its own minimum, for the atoms around the named group alone. In the quantity's name, M stands for an added group's central atom, A for one of the face's own atoms other than C, N, O or a chalcogen, and Hal for a halogen. A mean is over r²SCAN+rVV10's modes of that motion, by our code's assignment, whatever their phase or intensity, so neither it nor a highest mode need be where a member's band peaks. The other methods' modes are matched to those. Anharmonicity, which these values lack, lowers a stretch of H by about 4%, or more if it's hydrogen-bonded. Against 31 measured bands of groups on semiconductors, r²SCAN+rVV10's wavenumbers (with anharmonicity for stretches of H, and otherwise harmonic) are a median 0.6% off, or 12 cm⁻¹, with 12 too high. 30 are within 6%, and the worst is 7% off. Of 23 differences of 20 cm⁻¹ or more between like bands, 23 have the right sign, and their median error is 30%. That passed our marks, which were a median of 2.5%, nine in ten within 6%, four signs in five, and differences to 50%."], "members": [{"member": "Cl", "note": "Here it's the highest heavy-atom stretch of O on Hf and Si.", "r²SCAN+rVV10": 989.0, "rev-vdW-DF2": 954.0, "PBEsol": 966.0}, {"member": "NMe₂", "note": "Here it's the highest heavy-atom stretch of O on Hf and Si.", "r²SCAN+rVV10": 998.0, "rev-vdW-DF2": 968.0}], "agreement": {"margin": 10.0, "all methods": {"on_each_member's_sign": {"agree": 2, "disagree": 0}, "on_each_pair's_order": {"agree": 0, "disagree": 0, "too_close_to_tell": 1}}, "rev-vdW-DF2 against r²SCAN+rVV10": {"on_each_member's_sign": {"agree": 2, "disagree": 0}, "on_each_pair's_order": {"agree": 0, "disagree": 0, "too_close_to_tell": 1}, "mean_difference": -32.5, "mean_absolute_difference_as_percent_of_the_mean_size": 3.3, "mean_absolute_difference_in_changes_between_members_as_percent_of_their_mean_size": null}}}, {"quantity": "the harmonic wavenumber of the highest heavy-atom stretch of OH on A and M, after the step, in cm⁻¹", "methods_and_checks": ["Plane-wave PAW DFT on slabs in VASP 6.6.1, with each method's force constants at its own minimum, for the atoms around the named group alone. In the quantity's name, M stands for an added group's central atom, A for one of the face's own atoms other than C, N, O or a chalcogen, and Hal for a halogen. A mean is over r²SCAN+rVV10's modes of that motion, by our code's assignment, whatever their phase or intensity, so neither it nor a highest mode need be where a member's band peaks. The other methods' modes are matched to those. Anharmonicity, which these values lack, lowers a stretch of H by about 4%, or more if it's hydrogen-bonded. Against 31 measured bands of groups on semiconductors, r²SCAN+rVV10's wavenumbers (with anharmonicity for stretches of H, and otherwise harmonic) are a median 0.6% off, or 12 cm⁻¹, with 12 too high. 30 are within 6%, and the worst is 7% off. Of 23 differences of 20 cm⁻¹ or more between like bands, 23 have the right sign, and their median error is 30%. That passed our marks, which were a median of 2.5%, nine in ten within 6%, four signs in five, and differences to 50%."], "members": [{"member": "Cl", "note": "Here it's the highest heavy-atom stretch of OH on Hf and Si.", "r²SCAN+rVV10": 784.0, "rev-vdW-DF2": 756.0, "PBEsol": 770.0}, {"member": "NMe₂", "note": "Here it's the highest heavy-atom stretch of OH on Hf and Si.", "r²SCAN+rVV10": 790.0, "rev-vdW-DF2": 759.0}], "agreement": {"margin": 10.0, "all methods": {"on_each_member's_sign": {"agree": 2, "disagree": 0}, "on_each_pair's_order": {"agree": 0, "disagree": 0, "too_close_to_tell": 1}}, "rev-vdW-DF2 against r²SCAN+rVV10": {"on_each_member's_sign": {"agree": 2, "disagree": 0}, "on_each_pair's_order": {"agree": 0, "disagree": 0, "too_close_to_tell": 1}, "mean_difference": -29.5, "mean_absolute_difference_as_percent_of_the_mean_size": 3.7, "mean_absolute_difference_in_changes_between_members_as_percent_of_their_mean_size": null}}}]}